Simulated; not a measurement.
{"formula": "V12Al3Sb", "space_group": "Pmmm", "property": "Mössbauer parameters", "of": {"nucleus": "121Sb"}, "method": {"name": "r²SCAN", "program": "dft", "known_error": "In our tests its isomer shifts missed 16 measured ones by 0.5 mm/s on average, and its quadrupole couplings missed 83 measured ones of various elements, three of them Sb's, by 10% in the median."}, "notes": ["The parameters are for atoms at rest. Velocities are for the γ ray of 37.13 keV. The coupling is eQVzz, for the ground level's tabulated quadrupole moment Q of −543 mb (Stone, IAEA, INDC(NDS)-0833, 2021).", "The hyperfine field rests on the calculated magnetic order, leaves out its orbital and dipolar parts, and isn't given as a value. At Sb in Pd₂MnSb it was 15% too large (Phys. Rev. C 13, OSTI 7362589).", "The isomer shift is against InSb, from the density at the nucleus by a straight line that is fitted to the measured shifts of 16 sites. In our tests that line put InSb itself at +0.47 mm/s, and not at zero. How well it ranks similar crystals hasn't been tested.", "Spin–orbit coupling is left out, which can move the gradients at and beside Sb. In our tests it moved some heavy elements' by next to nothing, and Bi's in Bi₂Se₃ by over half.", "The gradients are those of the magnetic state, whose order, uneven filling of the orbitals or slight distortion can give a site a gradient or an asymmetry that the structure's symmetry forbids.", "The remaining notes are on the crystal's structure and ground state.", "r²SCAN can give a metal moments that are too large, or that the real one lacks, and can choose the wrong order."], "caution": "The crystal's structure or ground state is in some doubt; see the notes after the results.", "values": {"sites": {"Sb": {"isomer_shift_mm_per_s": 3.27, "quadrupole_coupling_mm_per_s": -0.9, "Vzz_1e21_V_per_m2": 2.05, "asymmetry": 0.71, "Vzz_axis": "at 63° to its shortest bond (to V)", "contact_hyperfine_field_T": null}}}, "structure": {"cell": {"a": 4.859, "b": 4.823, "c": 9.643}, "sites": [["V", "2i", 0.253, 0, 0], ["V", "2j", 0.2353, 0, 0.5], ["V", "2r", 0, 0.5, 0.1201], ["V", "2r", 0, 0.5, 0.3689], ["V", "4v", 0.5, 0.2441, 0.2438], ["Al", "1f", 0.5, 0.5, 0], ["Al", "2q", 0, 0, 0.2493], ["Sb", "1h", 0.5, 0.5, 0.5]], "relaxed_in": "r²SCAN", "starting_structure": "a calculated one from the Alexandria database"}, "ground_state": {"method": "r²SCAN", "program": "dft", "energy_above_hull_meV_per_atom": 84, "magnetic_order": "ferrimagnetic", "kind_of_order_is_decided_in_this_method": false}, "notes_on_the_results": {"notes": ["At Sb the calculation gives a contact hyperfine field of size 0.5 T.", "By Löwdin's projections, Sb's valence shell holds 1.46 s and 3.82 p electrons, of which the p orbital along the axis of Vzz holds 1.27 electrons, and the two across it 1.28 each on average. These counts move charge from anions to cations, so they compare only between sites with like neighbours, and to about 0.03 electron. In our tests an imbalance of under 0.2 electron followed the gradient poorly. In a few test crystals an s electron was worth about −19 mm/s of shift, and a p electron +1.", "The remaining notes are on the crystal's structure and ground state.", "The magnetic order is undecided, since the lowest states are too close to rank with confidence.", "In its magnetic order, a distortion strains the crystal by up to 0.9% and shifts atoms by up to 0.06 Å, which is averaged out in the structure that is given."]}, "run_times": {"this_property": ["r²SCAN single point with electric field gradients, 2 runs (16 atoms, spin-polarised): 3.6 min (384 k-points) and 6.8 min (858 k-points) on 16 vCPUs (AMD EPYC).", "r²SCAN single point (16 atoms, 384 k-points, spin-polarised): 4.4 min on 16 vCPUs (AMD EPYC).", "Together these used 3.9 vCPU-hours."]}}